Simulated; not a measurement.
{"formula": "LaMn4Am3O12", "space_group": "Pm", "property": "orbital make-up of the electronic states", "method": {"name": "r²SCAN+U (U = 1.7 eV on Mn), with Löwdin's projections of the states", "program": "our DFT code", "known_error": "In our tests on eleven compounds of Cr to Ni, VASP's U, which acts on other orbitals than our DFT code's, gave the d states 1 to 9 points more of the valence edge, in one made the lowest empty state another band's, and moved the d states' centre up by up to 0.4 eV and the anion's p down by up to 0.6 in the five where those were compared, while another choice of orbitals often changes a share by 10 to 60% of itself."}, "notes": ["Our DFT code projects the states on free atoms' orbitals, made orthogonal by Löwdin's method, and our own script averages over energy, so counts and shares are approximate.", "A shell's centre is the mean energy of the middle 80% of its filled states, over all its element's atoms, and its marks are the means around their 10% and 90% points. Its count includes its share of the bonds, so a formally empty shell has one too.", "What a shell has below the lowest energy that is counted, as in the 2s bands of N, O and F, is left out, so its count can be short.", "Energies are from the Fermi level, and states are counted down to −12 eV. A shell may have gaps between its marks, so its centre is a mean and needn't be a level. Weight in a distant band can pull a mark far out, and the centre too.", "The U lowers the filled states of the shell that it acts on and raises the empty ones, so these figures depend on its size.", "In reality the 5f states of Am are much changed by spin–orbit coupling and by correlation, which are left out, so their figures are only a rough guide.", "Densities of states are of both spins, and are converged to about 5%, except beside narrow peaks and in dips. Those at the Fermi level are averaged over about 0.1 eV, so beside a steep edge they take in its tail.", "The rest of the states lies in shells that aren't named, such as most elements' outer s, or in no orbital, as between the atoms. Most metals' empty p shells aren't projected on, so their neighbours' counts and shares take in part of that weight.", "The d shells of La and Am are wide enough to take in part of the neighbours' states, so their weight in the filled states and at the Fermi level can be too high.", "The f shell of La is empty in the free atom, so its count is mixed in from other states, and its weight in the filled states and at the Fermi level depends much on the projection.", "The remaining notes are on the crystal's structure and ground state.", "Nearly all the compounds of Am from which the hull is built are copies of like elements' compounds, so a missing competing phase is likelier than usual.", "A partly filled 5f shell has several states in r²SCAN, and a calculation can end in one that is up to 0.1 eV per atom above the lowest, with another gap and another ranking of the magnetic orders. In our tests against measurement, r²SCAN bound trivalent americium too weakly, by about 0.8 eV for each Am atom, and tetravalent by 0.4. So it can make americium divalent where it really isn't.", "The ground state's moments on americium are the spins alone, without the orbital moments that spin–orbit coupling brings. In trivalent americium, the usual kind, the orbital moment cancels the spin, so americium may really have no moment.", "r²SCAN puts the filled 5f levels of americium too high and the empty ones too low, which can close a gap, and then makes its magnetic order unreliable.", "r²SCAN+U can choose the wrong magnetic order, or give one to a crystal that really has none."], "caution": "The crystal's structure or ground state is in some doubt; see the notes after the results.", "structure": {"cell": {"a": 5.441, "b": 7.599, "c": 5.837, "beta": 90.32}, "sites": [["La", "1a", 0.002, 0, -0.001], ["Mn", "2c", 0.0127, 0.2511, 0.5591], ["Mn", "2c", 0.5129, 0.2526, 0.0615], ["Am", "1a", 0.5201, 0, 0.4962], ["Am", "1b", 0.0209, 0.5, 0.1249], ["Am", "1b", 0.5059, 0.5, 0.6238], ["O", "1a", 0.1002, 0, 0.58], ["O", "1a", 0.4388, 0, 0.0824], ["O", "1b", 0.6026, 0.5, 0.0326], ["O", "1b", 0.927, 0.5, 0.5362], ["O", "2c", 0.2211, 0.2944, 0.8841], ["O", "2c", 0.3053, 0.2907, 0.3836], ["O", "2c", 0.7196, 0.2096, 0.7339], ["O", "2c", 0.8033, 0.2147, 0.2416]], "relaxed_in": "r²SCAN+U (U = 1.7 eV on Mn)", "starting_structure": "a guess, made by putting other elements into another crystal's structure, with its cell estimated from like compounds, by learned potentials and a fit to DFT's volumes"}, "values": {"filled_shells": {"La 5d": {"electrons_per_atom": 1.2, "centre_eV": -4.48, "lower_mark_eV": -6.3, "upper_mark_eV": -2.6}, "La 4f": {"electrons_per_atom": 0.2, "centre_eV": -3.42, "lower_mark_eV": -5.6, "upper_mark_eV": -1.8}, "Mn 3d": {"electrons_per_atom": 4.9, "centre_eV": -4.44, "lower_mark_eV": -6.4, "upper_mark_eV": -1.7}, "Am 6d": {"electrons_per_atom": 1.2, "centre_eV": -4.62, "lower_mark_eV": -6.4, "upper_mark_eV": -2.4}, "Am 5f": {"electrons_per_atom": 6.2, "centre_eV": -0.8, "lower_mark_eV": -2.5, "upper_mark_eV": -0.3}, "O 2p": {"electrons_per_atom": 4.9, "centre_eV": -4.06, "lower_mark_eV": -6.2, "upper_mark_eV": -2.1}}, "states_at_the_fermi_level_per_eV_per_atom": 0.053, "mean_states_per_eV_per_atom_in_ranges_from_the_fermi_level": {"−1.5 to 0 eV": 0.72, "−0.3 to 0 eV": 0.56, "0 to 0.3 eV": 0.035, "0 to 1.5 eV": 0.18}, "shares_at_the_fermi_level_percent": {"Am 5f": 65, "O 2p": 17, "Mn 3d": 13, "Am 6d": 1, "the rest": 3}, "states_at_the_fermi_level_per_eV_per_atom_of_its_element": {"La 5d": 0.002, "La 4f": 0.002, "Mn 3d": 0.036, "Am 6d": 0.004, "Am 5f": 0.23, "O 2p": 0.015}}, "ground_state": {"method": "r²SCAN+U", "program": "our DFT code", "energy_above_hull_meV_per_atom": 15, "magnetic_order": "ferrimagnetic", "kind_of_order_is_decided_in_this_method": false}, "notes_on_the_results": {"notes": ["Within 1.5 eV of the Fermi level the density of states, per eV and atom and averaged over about 0.1 eV, is highest (1.19) at −0.40 eV. It stays above half of that from −0.58 to −0.18 eV. Within 1.5 eV of the Fermi level it is lowest (0.034) at +0.10 eV.", "The remaining notes are on the crystal's structure and ground state.", "The electrons with a U may settle in several states, and this is the lowest that a search found in this cell.", "The crystal comes out as a metal with its U, which suits insulators: a U favours moments, and an order of charges or orbitals that would open a gap can be missed.", "Spin–orbit coupling takes the ground state's density of states at the Fermi level from 0.05 to 0.25 per eV per atom."]}, "run_times": {"this_property": ["Our DFT code, r²SCAN+U single point with density of states (20 atoms, 210 k-points, 1,188-point k-mesh for the density of states, spin-polarised): 9.1 min on 16 vCPUs (Intel Xeon)."]}}